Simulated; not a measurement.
{"formula": "GeTeSe", "space_group": "Immm", "property": "electric field gradients and quadrupole couplings", "method": {"name": "r²SCAN+rVV10", "program": "dft", "known_error": "In our tests on 74 crystals, 83 quadrupole couplings of various elements lay typically 10% from the measured ones, and within 25% four times in five, though small ones can be far off."}, "notes": ["The gradients are for atoms at rest. Vzz is the tensor's principal value of largest size. A coupling is the size of eQVzz/h, for the isotope's tabulated quadrupole moment Q (Stone, IAEA, INDC(NDS)-0833, 2021).", "Spin–orbit coupling is left out, which can move the gradients at and beside Te. In our tests it moved some heavy elements' by next to nothing, and Bi's in Bi₂Se₃ by over half."], "caution": "Some of these results are doubtful; see the notes after them.", "structure": {"cell": {"a": 3.752, "b": 7.76, "c": 12.373}, "sites": [["Ge", "4i", 0, 0, 0.1351], ["Te", "4g", 0, 0.2572, 0], ["Se", "4j", 0.5, 0, 0.2585]], "relaxed_in": "r²SCAN+rVV10", "starting_structure": "a calculated one from the Alexandria database"}, "values": {"sites": {"Ge": {"Vzz_1e21_V_per_m2": 2.38, "asymmetry": 0.69, "Vzz_axis": "along a", "isotope": "73Ge", "quadrupole_coupling_size_MHz": 11.3, "highest_NQR_line_MHz": 1.81}, "Te": {"Vzz_1e21_V_per_m2": -59.4, "asymmetry": 0.45}, "Se": {"Vzz_1e21_V_per_m2": -39.4, "asymmetry": 0.39}}}, "ground_state": {"method": "r²SCAN+rVV10", "program": "dft", "energy_above_hull_meV_per_atom": 65, "magnetic_order": "none"}, "notes_on_the_results": {"notes": ["By Löwdin's projections, Ge's p orbital along the axis of Vzz holds 0.75 electrons, and the two across it 0.79 each on average. These counts move charge from anions to cations, so they compare only between sites with like neighbours, and to about 0.03 electron. In our tests an imbalance of under 0.2 electron followed the gradient poorly.", "At Te and Se, a coarser mesh of k-points may change the gradient by up to a quarter, or by 0.04 × 10²¹ V/m² where it is small."]}, "run_times": {"this_property": ["r²SCAN+rVV10 single point with electric field gradients, 2 runs (6 atoms): 11 s (1,080 k-points) and 15 s (2,304 k-points) on 16 vCPUs (AMD EPYC).", "r²SCAN+rVV10 single point (6 atoms, 540 k-points): 26 s on 4 vCPUs (AMD EPYC).", "Together these used 8.7 vCPU-minutes."]}}